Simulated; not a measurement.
{"formula": "LaIr2Sn4", "space_group": "Pnma", "property": "Bader charges", "method": {"name": "r²SCAN, with Bader's analysis of the density", "program": "our DFT code", "known_error": "In our tests on over 100 crystals, our DFT code's and VASP's mean charges of an element differed by 0.01 e in the median, and by about 0.3 e at most, in perchlorates, where our DFT code's match a calculation with all the electrons."}, "notes": ["Sites are numbered by element in the order of the structure's list, and are given only where an element's atoms differ by 0.05 e or more.", "A Bader charge is not an oxidation state: in a salt it's usually smaller, and in an alloy it also counts how the atoms share the space.", "Our own script averages the atoms' charges, and gives any maximum of the density on a bond between two like atoms of a non-metal or metalloid to those atoms.", "Electrons between the atoms, as in an electride, count as an atom's unless the density has a maximum there.", "The values leave out spin–orbit coupling."], "values": {"mean_charges_e": {"La": 1.43, "Ir": -1.45, "Sn": 0.37}, "charges_of_unlike_sites_e": {"Sn1": 0.66, "Sn2": 0.22, "Sn3": 0.38, "Sn4": 0.2}, "mean_basin_volumes_Å3": {"La": 21.4, "Ir": 24.4, "Sn": 20.6}}, "structure": {"cell": {"a": 18.565, "b": 4.523, "c": 7.258}, "sites": [["La", "4c", 0.1416, 0.25, 0.0044], ["Ir", "4c", 0.2133, 0.25, 0.5186], ["Ir", "4c", 0.4654, 0.25, 0.7521], ["Sn", "4c", 0.0672, 0.25, 0.4778], ["Sn", "4c", 0.305, 0.25, 0.2244], ["Sn", "4c", 0.318, 0.25, 0.8066], ["Sn", "4c", 0.4681, 0.25, 0.3657]], "relaxed_in": "r²SCAN", "starting_structure": "a calculated one from the Alexandria database"}, "ground_state": {"method": "r²SCAN", "program": "our DFT code", "energy_above_hull_meV_per_atom": 0, "magnetic_order": "none"}, "run_times": {"this_property": ["Our DFT code, r²SCAN single point with Bader charges (28 atoms, 140 k-points): 63 s on 16 vCPUs (Intel Xeon)."]}}